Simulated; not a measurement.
{"series": "Ga on the As site of In₀.₅Ga₀.₅As in a stack of In₀.₅Al₀.₅As on In₀.₅Ga₀.₅As(001), by its depth at interface 1, the (001) interface of In₀.₅Ga₀.₅As under In₀.₅Al₀.₅As", "what_changes": "its depth, and with it the local bonds and strain, and the potential of any built-in field, which in a glass is an accident of this small cell", "about": "These values are gathered from the members' own records, and the series may have further members that aren't given here. A pair of members is compared in the methods that have both. The methods disagree on it if two put it in opposite orders, each by more than any stated margin, and it's otherwise too close to tell if one is within that margin. Signs are counted likewise. A percentage is null where the mean size is within the margin. Agreement between methods doesn't show that they're right.", "quantities": [{"quantity": "the level +2/+1, in eV over the valence edge of In₀.₅Ga₀.₅As", "methods_and_checks": ["Plane-wave PAW DFT, with waves that fade out about a cutoff of 510 eV and end at 561, the one k-point (¼, ¼, ¼) and 0.01 eV of Gaussian smearing. The meta-GGA r²SCAN and the screened hybrid HSE06 each relaxed all the atoms, at a fixed lattice. Each cell is a periodic stack of 200 to 350 atoms or so, and a charge's images are corrected for in a model of layered dielectrics. Each charge has the lowest form that a search found near that site with the charge kept at the defect. Where a level lies outside the stack's gap, one of its charges is only metastable, and may lie several eV over a form that gives its carrier to the bands. A layer's band edges are calculated apart, in the same functional on a k-mesh, and lined up by the potential at its inner atoms. They are the bulk material's, and lack a thin layer's confinement, though a monolayer's are those of the lone sheet. A crystal's have r²SCAN's shift from spin–orbit coupling, which nothing else has, and a glass's lie in the tails of its bands. Against 10 measured levels of dangling bonds at Si and SiC under SiO₂, HSE06 was 0.58 eV off on average (28% of the gap). That failed our check, as it did no better between like cases than predicting no change. On Si its +1/0 levels were on average 0.31 eV too low (28%), and its 0/−1 levels 0.13 eV too high (12%). On SiC those of a C adatom over a second-layer C, which may not be the measured centre, were 2.01 eV too high (62%). Against 46 measured levels of main-group defects in bulk crystals, placed in the middle of such stacks' channels, HSE06 gave a value for 43, and was 0.13 eV off on average (7% of the gap). That missed our marks, but beat predicting no change between like cases. Against 24 measured levels of transition metals placed likewise, HSE06 was 0.18 eV off on average (13% of the gap). That passed our check. Against 7 measured valence offsets of heterojunctions, HSE06 was 0.12 eV off on average (23% of their size). That missed our marks, but beat predicting no change between like cases. HSE06's isotropic hyperfine couplings were a median of 22% from 9 measured ones. That missed our marks, but beat predicting no change between like cases."], "members": [{"member": "9.5 Å into the In₀.₅Ga₀.₅As from interface 2, the (001) interface of In₀.₅Al₀.₅As under In₀.₅Ga₀.₅As (at As54, which was bonded to two Ga and two In)", "HSE06": -0.27, "HISS": -0.24, "TASK": -0.43}, {"member": "6.6 Å into the In₀.₅Ga₀.₅As from interface 1, the (001) interface of In₀.₅Ga₀.₅As under In₀.₅Al₀.₅As (at As66, which was bonded to two Ga and two In)", "HSE06": -0.26, "HISS": -0.24, "TASK": -0.42}, {"member": "3.7 Å into the In₀.₅Ga₀.₅As from interface 1, the (001) interface of In₀.₅Ga₀.₅As under In₀.₅Al₀.₅As (at As86, which was bonded to two Ga and two In)", "HSE06": -0.28, "HISS": -0.25, "TASK": -0.47}, {"member": "0.7 Å into the In₀.₅Ga₀.₅As from interface 1, the (001) interface of In₀.₅Ga₀.₅As under In₀.₅Al₀.₅As (at As98, which was bonded to two In, one Al and one Ga)", "HSE06": -0.28, "HISS": -0.27, "TASK": -0.43}], "agreement": {"margin": 0.05, "HISS against HSE06": {"on_each_member's_sign": {"agree": 4, "disagree": 0}, "on_each_pair's_order": {"agree": 0, "disagree": 0, "too_close_to_tell": 6}, "mean_difference": 0.0225, "mean_absolute_difference_as_percent_of_the_mean_size": 8.3, "mean_absolute_difference_in_changes_between_members_as_percent_of_their_mean_size": null}, "TASK against HSE06": {"on_each_member's_sign": {"agree": 4, "disagree": 0}, "on_each_pair's_order": {"agree": 0, "disagree": 0, "too_close_to_tell": 6}, "mean_difference": -0.165, "mean_absolute_difference_as_percent_of_the_mean_size": 60.6, "mean_absolute_difference_in_changes_between_members_as_percent_of_their_mean_size": null}}}, {"quantity": "the level +1/0, in eV over the valence edge of In₀.₅Ga₀.₅As", "methods_and_checks": ["Plane-wave PAW DFT, with waves that fade out about a cutoff of 510 eV and end at 561, the one k-point (¼, ¼, ¼) and 0.01 eV of Gaussian smearing. The meta-GGA r²SCAN and the screened hybrid HSE06 each relaxed all the atoms, at a fixed lattice. Each cell is a periodic stack of 200 to 350 atoms or so, and a charge's images are corrected for in a model of layered dielectrics. Each charge has the lowest form that a search found near that site with the charge kept at the defect. Where a level lies outside the stack's gap, one of its charges is only metastable, and may lie several eV over a form that gives its carrier to the bands. A layer's band edges are calculated apart, in the same functional on a k-mesh, and lined up by the potential at its inner atoms. They are the bulk material's, and lack a thin layer's confinement, though a monolayer's are those of the lone sheet. A crystal's have r²SCAN's shift from spin–orbit coupling, which nothing else has, and a glass's lie in the tails of its bands. Against 10 measured levels of dangling bonds at Si and SiC under SiO₂, HSE06 was 0.58 eV off on average (28% of the gap). That failed our check, as it did no better between like cases than predicting no change. On Si its +1/0 levels were on average 0.31 eV too low (28%), and its 0/−1 levels 0.13 eV too high (12%). On SiC those of a C adatom over a second-layer C, which may not be the measured centre, were 2.01 eV too high (62%). Against 46 measured levels of main-group defects in bulk crystals, placed in the middle of such stacks' channels, HSE06 gave a value for 43, and was 0.13 eV off on average (7% of the gap). That missed our marks, but beat predicting no change between like cases. Against 24 measured levels of transition metals placed likewise, HSE06 was 0.18 eV off on average (13% of the gap). That passed our check. Against 7 measured valence offsets of heterojunctions, HSE06 was 0.12 eV off on average (23% of their size). That missed our marks, but beat predicting no change between like cases. HSE06's isotropic hyperfine couplings were a median of 22% from 9 measured ones. That missed our marks, but beat predicting no change between like cases."], "members": [{"member": "9.5 Å into the In₀.₅Ga₀.₅As from interface 2, the (001) interface of In₀.₅Al₀.₅As under In₀.₅Ga₀.₅As (at As54, which was bonded to two Ga and two In)", "HSE06": -0.05, "HISS": 0.05, "TASK": -0.19, "r²SCAN": -0.18}, {"member": "6.6 Å into the In₀.₅Ga₀.₅As from interface 1, the (001) interface of In₀.₅Ga₀.₅As under In₀.₅Al₀.₅As (at As66, which was bonded to two Ga and two In)", "HSE06": -0.05, "HISS": 0.05, "TASK": -0.19, "r²SCAN": -0.18}, {"member": "3.7 Å into the In₀.₅Ga₀.₅As from interface 1, the (001) interface of In₀.₅Ga₀.₅As under In₀.₅Al₀.₅As (at As86, which was bonded to two Ga and two In)", "HSE06": -0.07, "HISS": 0.04, "TASK": -0.21, "r²SCAN": -0.2}, {"member": "0.7 Å into the In₀.₅Ga₀.₅As from interface 1, the (001) interface of In₀.₅Ga₀.₅As under In₀.₅Al₀.₅As (at As98, which was bonded to two In, one Al and one Ga)", "HSE06": -0.06, "HISS": 0.06, "TASK": -0.18, "r²SCAN": -0.18}], "agreement": {"margin": 0.05, "HISS against HSE06": {"on_each_member's_sign": {"agree": 0, "disagree": 1, "too_close_to_tell": 3}, "on_each_pair's_order": {"agree": 0, "disagree": 0, "too_close_to_tell": 6}, "mean_difference": 0.108, "mean_absolute_difference_as_percent_of_the_mean_size": 187.0, "mean_absolute_difference_in_changes_between_members_as_percent_of_their_mean_size": null}, "TASK against HSE06": {"on_each_member's_sign": {"agree": 2, "disagree": 0, "too_close_to_tell": 2}, "on_each_pair's_order": {"agree": 0, "disagree": 0, "too_close_to_tell": 6}, "mean_difference": -0.135, "mean_absolute_difference_as_percent_of_the_mean_size": 234.8, "mean_absolute_difference_in_changes_between_members_as_percent_of_their_mean_size": null}, "r²SCAN against HSE06": {"on_each_member's_sign": {"agree": 2, "disagree": 0, "too_close_to_tell": 2}, "on_each_pair's_order": {"agree": 0, "disagree": 0, "too_close_to_tell": 6}, "mean_difference": -0.128, "mean_absolute_difference_as_percent_of_the_mean_size": 221.7, "mean_absolute_difference_in_changes_between_members_as_percent_of_their_mean_size": null}}}, {"quantity": "the level 0/−1, in eV over the valence edge of In₀.₅Ga₀.₅As", "methods_and_checks": ["Plane-wave PAW DFT, with waves that fade out about a cutoff of 510 eV and end at 561, the one k-point (¼, ¼, ¼) and 0.01 eV of Gaussian smearing. The meta-GGA r²SCAN and the screened hybrid HSE06 each relaxed all the atoms, at a fixed lattice. Each cell is a periodic stack of 200 to 350 atoms or so, and a charge's images are corrected for in a model of layered dielectrics. Each charge has the lowest form that a search found near that site with the charge kept at the defect. Where a level lies outside the stack's gap, one of its charges is only metastable, and may lie several eV over a form that gives its carrier to the bands. A layer's band edges are calculated apart, in the same functional on a k-mesh, and lined up by the potential at its inner atoms. They are the bulk material's, and lack a thin layer's confinement, though a monolayer's are those of the lone sheet. A crystal's have r²SCAN's shift from spin–orbit coupling, which nothing else has, and a glass's lie in the tails of its bands. Against 10 measured levels of dangling bonds at Si and SiC under SiO₂, HSE06 was 0.58 eV off on average (28% of the gap). That failed our check, as it did no better between like cases than predicting no change. On Si its +1/0 levels were on average 0.31 eV too low (28%), and its 0/−1 levels 0.13 eV too high (12%). On SiC those of a C adatom over a second-layer C, which may not be the measured centre, were 2.01 eV too high (62%). Against 46 measured levels of main-group defects in bulk crystals, placed in the middle of such stacks' channels, HSE06 gave a value for 43, and was 0.13 eV off on average (7% of the gap). That missed our marks, but beat predicting no change between like cases. Against 24 measured levels of transition metals placed likewise, HSE06 was 0.18 eV off on average (13% of the gap). That passed our check. Against 7 measured valence offsets of heterojunctions, HSE06 was 0.12 eV off on average (23% of their size). That missed our marks, but beat predicting no change between like cases. HSE06's isotropic hyperfine couplings were a median of 22% from 9 measured ones. That missed our marks, but beat predicting no change between like cases."], "members": [{"member": "9.5 Å into the In₀.₅Ga₀.₅As from interface 2, the (001) interface of In₀.₅Al₀.₅As under In₀.₅Ga₀.₅As (at As54, which was bonded to two Ga and two In)", "HSE06": 0.47, "HISS": 0.57, "TASK": 0.36, "r²SCAN": 0.25}, {"member": "6.6 Å into the In₀.₅Ga₀.₅As from interface 1, the (001) interface of In₀.₅Ga₀.₅As under In₀.₅Al₀.₅As (at As66, which was bonded to two Ga and two In)", "HSE06": 0.48, "HISS": 0.57, "TASK": 0.36, "r²SCAN": 0.25}, {"member": "3.7 Å into the In₀.₅Ga₀.₅As from interface 1, the (001) interface of In₀.₅Ga₀.₅As under In₀.₅Al₀.₅As (at As86, which was bonded to two Ga and two In)", "HSE06": 0.47, "HISS": 0.56, "TASK": 0.35, "r²SCAN": 0.24}, {"member": "0.7 Å into the In₀.₅Ga₀.₅As from interface 1, the (001) interface of In₀.₅Ga₀.₅As under In₀.₅Al₀.₅As (at As98, which was bonded to two In, one Al and one Ga)", "HSE06": 0.48, "HISS": 0.57, "TASK": 0.35, "r²SCAN": 0.24}], "agreement": {"margin": 0.05, "HISS against HSE06": {"on_each_member's_sign": {"agree": 4, "disagree": 0}, "on_each_pair's_order": {"agree": 0, "disagree": 0, "too_close_to_tell": 6}, "mean_difference": 0.0925, "mean_absolute_difference_as_percent_of_the_mean_size": 19.5, "mean_absolute_difference_in_changes_between_members_as_percent_of_their_mean_size": null}, "TASK against HSE06": {"on_each_member's_sign": {"agree": 4, "disagree": 0}, "on_each_pair's_order": {"agree": 0, "disagree": 0, "too_close_to_tell": 6}, "mean_difference": -0.12, "mean_absolute_difference_as_percent_of_the_mean_size": 25.3, "mean_absolute_difference_in_changes_between_members_as_percent_of_their_mean_size": null}, "r²SCAN against HSE06": {"on_each_member's_sign": {"agree": 4, "disagree": 0}, "on_each_pair's_order": {"agree": 0, "disagree": 0, "too_close_to_tell": 6}, "mean_difference": -0.23, "mean_absolute_difference_as_percent_of_the_mean_size": 48.4, "mean_absolute_difference_in_changes_between_members_as_percent_of_their_mean_size": null}}}, {"quantity": "the level −1/−2, in eV over the valence edge of In₀.₅Ga₀.₅As", "methods_and_checks": ["Plane-wave PAW DFT, with waves that fade out about a cutoff of 510 eV and end at 561, the one k-point (¼, ¼, ¼) and 0.01 eV of Gaussian smearing. The meta-GGA r²SCAN and the screened hybrid HSE06 each relaxed all the atoms, at a fixed lattice. Each cell is a periodic stack of 200 to 350 atoms or so, and a charge's images are corrected for in a model of layered dielectrics. Each charge has the lowest form that a search found near that site with the charge kept at the defect. Where a level lies outside the stack's gap, one of its charges is only metastable, and may lie several eV over a form that gives its carrier to the bands. A layer's band edges are calculated apart, in the same functional on a k-mesh, and lined up by the potential at its inner atoms. They are the bulk material's, and lack a thin layer's confinement, though a monolayer's are those of the lone sheet. A crystal's have r²SCAN's shift from spin–orbit coupling, which nothing else has, and a glass's lie in the tails of its bands. Against 10 measured levels of dangling bonds at Si and SiC under SiO₂, HSE06 was 0.58 eV off on average (28% of the gap). That failed our check, as it did no better between like cases than predicting no change. On Si its +1/0 levels were on average 0.31 eV too low (28%), and its 0/−1 levels 0.13 eV too high (12%). On SiC those of a C adatom over a second-layer C, which may not be the measured centre, were 2.01 eV too high (62%). Against 46 measured levels of main-group defects in bulk crystals, placed in the middle of such stacks' channels, HSE06 gave a value for 43, and was 0.13 eV off on average (7% of the gap). That missed our marks, but beat predicting no change between like cases. Against 24 measured levels of transition metals placed likewise, HSE06 was 0.18 eV off on average (13% of the gap). That passed our check. Against 7 measured valence offsets of heterojunctions, HSE06 was 0.12 eV off on average (23% of their size). That missed our marks, but beat predicting no change between like cases. HSE06's isotropic hyperfine couplings were a median of 22% from 9 measured ones. That missed our marks, but beat predicting no change between like cases."], "members": [{"member": "9.5 Å into the In₀.₅Ga₀.₅As from interface 2, the (001) interface of In₀.₅Al₀.₅As under In₀.₅Ga₀.₅As (at As54, which was bonded to two Ga and two In)", "HSE06": 0.78, "HISS": 0.94, "TASK": 0.76, "r²SCAN": 0.59}, {"member": "6.6 Å into the In₀.₅Ga₀.₅As from interface 1, the (001) interface of In₀.₅Ga₀.₅As under In₀.₅Al₀.₅As (at As66, which was bonded to two Ga and two In)", "HSE06": 0.79, "HISS": 0.95, "TASK": 0.76, "r²SCAN": 0.59}, {"member": "3.7 Å into the In₀.₅Ga₀.₅As from interface 1, the (001) interface of In₀.₅Ga₀.₅As under In₀.₅Al₀.₅As (at As86, which was bonded to two Ga and two In)", "HSE06": 0.78, "HISS": 0.95, "TASK": 0.77, "r²SCAN": 0.59}, {"member": "0.7 Å into the In₀.₅Ga₀.₅As from interface 1, the (001) interface of In₀.₅Ga₀.₅As under In₀.₅Al₀.₅As (at As98, which was bonded to two In, one Al and one Ga)", "HSE06": 0.8, "HISS": 0.96, "TASK": 0.78, "r²SCAN": 0.6}], "agreement": {"margin": 0.05, "HISS against HSE06": {"on_each_member's_sign": {"agree": 4, "disagree": 0}, "on_each_pair's_order": {"agree": 0, "disagree": 0, "too_close_to_tell": 6}, "mean_difference": 0.162, "mean_absolute_difference_as_percent_of_the_mean_size": 20.6, "mean_absolute_difference_in_changes_between_members_as_percent_of_their_mean_size": null}, "TASK against HSE06": {"on_each_member's_sign": {"agree": 4, "disagree": 0}, "on_each_pair's_order": {"agree": 0, "disagree": 0, "too_close_to_tell": 6}, "mean_difference": -0.02, "mean_absolute_difference_as_percent_of_the_mean_size": 2.5, "mean_absolute_difference_in_changes_between_members_as_percent_of_their_mean_size": null}, "r²SCAN against HSE06": {"on_each_member's_sign": {"agree": 4, "disagree": 0}, "on_each_pair's_order": {"agree": 0, "disagree": 0, "too_close_to_tell": 6}, "mean_difference": -0.195, "mean_absolute_difference_as_percent_of_the_mean_size": 24.8, "mean_absolute_difference_in_changes_between_members_as_percent_of_their_mean_size": null}}}, {"quantity": "the formation energy of charge +2, in eV, with atoms exchanged with their elements and the Fermi level at the valence edge of In₀.₅Ga₀.₅As", "methods_and_checks": ["Plane-wave PAW DFT, with waves that fade out about a cutoff of 510 eV and end at 561, the one k-point (¼, ¼, ¼) and 0.01 eV of Gaussian smearing. The meta-GGA r²SCAN and the screened hybrid HSE06 each relaxed all the atoms, at a fixed lattice. Each cell is a periodic stack of 200 to 350 atoms or so, and a charge's images are corrected for in a model of layered dielectrics. Each charge has the lowest form that a search found near that site with the charge kept at the defect. Where a level lies outside the stack's gap, one of its charges is only metastable, and may lie several eV over a form that gives its carrier to the bands. A layer's band edges are calculated apart, in the same functional on a k-mesh, and lined up by the potential at its inner atoms. They are the bulk material's, and lack a thin layer's confinement, though a monolayer's are those of the lone sheet. A crystal's have r²SCAN's shift from spin–orbit coupling, which nothing else has, and a glass's lie in the tails of its bands. Against 10 measured levels of dangling bonds at Si and SiC under SiO₂, HSE06 was 0.58 eV off on average (28% of the gap). That failed our check, as it did no better between like cases than predicting no change. On Si its +1/0 levels were on average 0.31 eV too low (28%), and its 0/−1 levels 0.13 eV too high (12%). On SiC those of a C adatom over a second-layer C, which may not be the measured centre, were 2.01 eV too high (62%). Against 46 measured levels of main-group defects in bulk crystals, placed in the middle of such stacks' channels, HSE06 gave a value for 43, and was 0.13 eV off on average (7% of the gap). That missed our marks, but beat predicting no change between like cases. Against 24 measured levels of transition metals placed likewise, HSE06 was 0.18 eV off on average (13% of the gap). That passed our check. Against 7 measured valence offsets of heterojunctions, HSE06 was 0.12 eV off on average (23% of their size). That missed our marks, but beat predicting no change between like cases. HSE06's isotropic hyperfine couplings were a median of 22% from 9 measured ones. That missed our marks, but beat predicting no change between like cases."], "members": [{"member": "9.5 Å into the In₀.₅Ga₀.₅As from interface 2, the (001) interface of In₀.₅Al₀.₅As under In₀.₅Ga₀.₅As (at As54, which was bonded to two Ga and two In)", "HSE06": 2.51, "HISS": 2.59}, {"member": "6.6 Å into the In₀.₅Ga₀.₅As from interface 1, the (001) interface of In₀.₅Ga₀.₅As under In₀.₅Al₀.₅As (at As66, which was bonded to two Ga and two In)", "HSE06": 2.5, "HISS": 2.6}, {"member": "3.7 Å into the In₀.₅Ga₀.₅As from interface 1, the (001) interface of In₀.₅Ga₀.₅As under In₀.₅Al₀.₅As (at As86, which was bonded to two Ga and two In)", "HSE06": 2.56, "HISS": 2.63}, {"member": "0.7 Å into the In₀.₅Ga₀.₅As from interface 1, the (001) interface of In₀.₅Ga₀.₅As under In₀.₅Al₀.₅As (at As98, which was bonded to two In, one Al and one Ga)", "HSE06": 2.78, "HISS": 2.89}], "agreement": {"margin": 0.05, "HISS against HSE06": {"on_each_member's_sign": {"agree": 4, "disagree": 0}, "on_each_pair's_order": {"agree": 3, "disagree": 0, "too_close_to_tell": 3}, "mean_difference": 0.09, "mean_absolute_difference_as_percent_of_the_mean_size": 3.5, "mean_absolute_difference_in_changes_between_members_as_percent_of_their_mean_size": 15.7}}}, {"quantity": "the formation energy of charge +1, in eV, with atoms exchanged with their elements and the Fermi level at the valence edge of In₀.₅Ga₀.₅As", "methods_and_checks": ["Plane-wave PAW DFT, with waves that fade out about a cutoff of 510 eV and end at 561, the one k-point (¼, ¼, ¼) and 0.01 eV of Gaussian smearing. The meta-GGA r²SCAN and the screened hybrid HSE06 each relaxed all the atoms, at a fixed lattice. Each cell is a periodic stack of 200 to 350 atoms or so, and a charge's images are corrected for in a model of layered dielectrics. Each charge has the lowest form that a search found near that site with the charge kept at the defect. Where a level lies outside the stack's gap, one of its charges is only metastable, and may lie several eV over a form that gives its carrier to the bands. A layer's band edges are calculated apart, in the same functional on a k-mesh, and lined up by the potential at its inner atoms. They are the bulk material's, and lack a thin layer's confinement, though a monolayer's are those of the lone sheet. A crystal's have r²SCAN's shift from spin–orbit coupling, which nothing else has, and a glass's lie in the tails of its bands. Against 10 measured levels of dangling bonds at Si and SiC under SiO₂, HSE06 was 0.58 eV off on average (28% of the gap). That failed our check, as it did no better between like cases than predicting no change. On Si its +1/0 levels were on average 0.31 eV too low (28%), and its 0/−1 levels 0.13 eV too high (12%). On SiC those of a C adatom over a second-layer C, which may not be the measured centre, were 2.01 eV too high (62%). Against 46 measured levels of main-group defects in bulk crystals, placed in the middle of such stacks' channels, HSE06 gave a value for 43, and was 0.13 eV off on average (7% of the gap). That missed our marks, but beat predicting no change between like cases. Against 24 measured levels of transition metals placed likewise, HSE06 was 0.18 eV off on average (13% of the gap). That passed our check. Against 7 measured valence offsets of heterojunctions, HSE06 was 0.12 eV off on average (23% of their size). That missed our marks, but beat predicting no change between like cases. HSE06's isotropic hyperfine couplings were a median of 22% from 9 measured ones. That missed our marks, but beat predicting no change between like cases."], "members": [{"member": "9.5 Å into the In₀.₅Ga₀.₅As from interface 2, the (001) interface of In₀.₅Al₀.₅As under In₀.₅Ga₀.₅As (at As54, which was bonded to two Ga and two In)", "HSE06": 2.24, "HISS": 2.36, "r²SCAN": 2.22}, {"member": "6.6 Å into the In₀.₅Ga₀.₅As from interface 1, the (001) interface of In₀.₅Ga₀.₅As under In₀.₅Al₀.₅As (at As66, which was bonded to two Ga and two In)", "HSE06": 2.25, "HISS": 2.36, "r²SCAN": 2.23}, {"member": "3.7 Å into the In₀.₅Ga₀.₅As from interface 1, the (001) interface of In₀.₅Ga₀.₅As under In₀.₅Al₀.₅As (at As86, which was bonded to two Ga and two In)", "HSE06": 2.28, "HISS": 2.39, "r²SCAN": 2.28}, {"member": "0.7 Å into the In₀.₅Ga₀.₅As from interface 1, the (001) interface of In₀.₅Ga₀.₅As under In₀.₅Al₀.₅As (at As98, which was bonded to two In, one Al and one Ga)", "HSE06": 2.5, "HISS": 2.62, "r²SCAN": 2.52}], "agreement": {"margin": 0.05, "all methods": {"on_each_member's_sign": {"agree": 4, "disagree": 0}, "on_each_pair's_order": {"agree": 3, "disagree": 0, "too_close_to_tell": 3}}, "HISS against HSE06": {"on_each_member's_sign": {"agree": 4, "disagree": 0}, "on_each_pair's_order": {"agree": 3, "disagree": 0, "too_close_to_tell": 3}, "mean_difference": 0.115, "mean_absolute_difference_as_percent_of_the_mean_size": 5.0, "mean_absolute_difference_in_changes_between_members_as_percent_of_their_mean_size": 4.9}, "r²SCAN against HSE06": {"on_each_member's_sign": {"agree": 4, "disagree": 0}, "on_each_pair's_order": {"agree": 3, "disagree": 0, "too_close_to_tell": 3}, "mean_difference": -0.005, "mean_absolute_difference_as_percent_of_the_mean_size": 0.6, "mean_absolute_difference_in_changes_between_members_as_percent_of_their_mean_size": 17.3}}}, {"quantity": "the formation energy of charge 0, in eV, with atoms exchanged with their elements", "methods_and_checks": ["Plane-wave PAW DFT, with waves that fade out about a cutoff of 510 eV and end at 561, the one k-point (¼, ¼, ¼) and 0.01 eV of Gaussian smearing. The meta-GGA r²SCAN and the screened hybrid HSE06 each relaxed all the atoms, at a fixed lattice. Each cell is a periodic stack of 200 to 350 atoms or so, and a charge's images are corrected for in a model of layered dielectrics. Each charge has the lowest form that a search found near that site with the charge kept at the defect. Where a level lies outside the stack's gap, one of its charges is only metastable, and may lie several eV over a form that gives its carrier to the bands. A layer's band edges are calculated apart, in the same functional on a k-mesh, and lined up by the potential at its inner atoms. They are the bulk material's, and lack a thin layer's confinement, though a monolayer's are those of the lone sheet. A crystal's have r²SCAN's shift from spin–orbit coupling, which nothing else has, and a glass's lie in the tails of its bands. Against 10 measured levels of dangling bonds at Si and SiC under SiO₂, HSE06 was 0.58 eV off on average (28% of the gap). That failed our check, as it did no better between like cases than predicting no change. On Si its +1/0 levels were on average 0.31 eV too low (28%), and its 0/−1 levels 0.13 eV too high (12%). On SiC those of a C adatom over a second-layer C, which may not be the measured centre, were 2.01 eV too high (62%). Against 46 measured levels of main-group defects in bulk crystals, placed in the middle of such stacks' channels, HSE06 gave a value for 43, and was 0.13 eV off on average (7% of the gap). That missed our marks, but beat predicting no change between like cases. Against 24 measured levels of transition metals placed likewise, HSE06 was 0.18 eV off on average (13% of the gap). That passed our check. Against 7 measured valence offsets of heterojunctions, HSE06 was 0.12 eV off on average (23% of their size). That missed our marks, but beat predicting no change between like cases. HSE06's isotropic hyperfine couplings were a median of 22% from 9 measured ones. That missed our marks, but beat predicting no change between like cases."], "members": [{"member": "9.5 Å into the In₀.₅Ga₀.₅As from interface 2, the (001) interface of In₀.₅Al₀.₅As under In₀.₅Ga₀.₅As (at As54, which was bonded to two Ga and two In)", "HSE06": 2.19, "HISS": 2.4, "r²SCAN": 2.05}, {"member": "6.6 Å into the In₀.₅Ga₀.₅As from interface 1, the (001) interface of In₀.₅Ga₀.₅As under In₀.₅Al₀.₅As (at As66, which was bonded to two Ga and two In)", "HSE06": 2.19, "HISS": 2.41, "r²SCAN": 2.05}, {"member": "3.7 Å into the In₀.₅Ga₀.₅As from interface 1, the (001) interface of In₀.₅Ga₀.₅As under In₀.₅Al₀.₅As (at As86, which was bonded to two Ga and two In)", "HSE06": 2.21, "HISS": 2.43, "r²SCAN": 2.08}, {"member": "0.7 Å into the In₀.₅Ga₀.₅As from interface 1, the (001) interface of In₀.₅Ga₀.₅As under In₀.₅Al₀.₅As (at As98, which was bonded to two In, one Al and one Ga)", "HSE06": 2.44, "HISS": 2.69, "r²SCAN": 2.34}], "agreement": {"margin": 0.05, "all methods": {"on_each_member's_sign": {"agree": 4, "disagree": 0}, "on_each_pair's_order": {"agree": 3, "disagree": 0, "too_close_to_tell": 3}}, "HISS against HSE06": {"on_each_member's_sign": {"agree": 4, "disagree": 0}, "on_each_pair's_order": {"agree": 3, "disagree": 0, "too_close_to_tell": 3}, "mean_difference": 0.225, "mean_absolute_difference_as_percent_of_the_mean_size": 10.0, "mean_absolute_difference_in_changes_between_members_as_percent_of_their_mean_size": 15.6}, "r²SCAN against HSE06": {"on_each_member's_sign": {"agree": 4, "disagree": 0}, "on_each_pair's_order": {"agree": 3, "disagree": 0, "too_close_to_tell": 3}, "mean_difference": -0.128, "mean_absolute_difference_as_percent_of_the_mean_size": 5.6, "mean_absolute_difference_in_changes_between_members_as_percent_of_their_mean_size": 16.9}}}, {"quantity": "the formation energy of charge −1, in eV, with atoms exchanged with their elements and the Fermi level at the valence edge of In₀.₅Ga₀.₅As", "methods_and_checks": ["Plane-wave PAW DFT, with waves that fade out about a cutoff of 510 eV and end at 561, the one k-point (¼, ¼, ¼) and 0.01 eV of Gaussian smearing. The meta-GGA r²SCAN and the screened hybrid HSE06 each relaxed all the atoms, at a fixed lattice. Each cell is a periodic stack of 200 to 350 atoms or so, and a charge's images are corrected for in a model of layered dielectrics. Each charge has the lowest form that a search found near that site with the charge kept at the defect. Where a level lies outside the stack's gap, one of its charges is only metastable, and may lie several eV over a form that gives its carrier to the bands. A layer's band edges are calculated apart, in the same functional on a k-mesh, and lined up by the potential at its inner atoms. They are the bulk material's, and lack a thin layer's confinement, though a monolayer's are those of the lone sheet. A crystal's have r²SCAN's shift from spin–orbit coupling, which nothing else has, and a glass's lie in the tails of its bands. Against 10 measured levels of dangling bonds at Si and SiC under SiO₂, HSE06 was 0.58 eV off on average (28% of the gap). That failed our check, as it did no better between like cases than predicting no change. On Si its +1/0 levels were on average 0.31 eV too low (28%), and its 0/−1 levels 0.13 eV too high (12%). On SiC those of a C adatom over a second-layer C, which may not be the measured centre, were 2.01 eV too high (62%). Against 46 measured levels of main-group defects in bulk crystals, placed in the middle of such stacks' channels, HSE06 gave a value for 43, and was 0.13 eV off on average (7% of the gap). That missed our marks, but beat predicting no change between like cases. Against 24 measured levels of transition metals placed likewise, HSE06 was 0.18 eV off on average (13% of the gap). That passed our check. Against 7 measured valence offsets of heterojunctions, HSE06 was 0.12 eV off on average (23% of their size). That missed our marks, but beat predicting no change between like cases. HSE06's isotropic hyperfine couplings were a median of 22% from 9 measured ones. That missed our marks, but beat predicting no change between like cases."], "members": [{"member": "9.5 Å into the In₀.₅Ga₀.₅As from interface 2, the (001) interface of In₀.₅Al₀.₅As under In₀.₅Ga₀.₅As (at As54, which was bonded to two Ga and two In)", "HSE06": 2.66, "HISS": 2.97, "r²SCAN": 2.29}, {"member": "6.6 Å into the In₀.₅Ga₀.₅As from interface 1, the (001) interface of In₀.₅Ga₀.₅As under In₀.₅Al₀.₅As (at As66, which was bonded to two Ga and two In)", "HSE06": 2.67, "HISS": 2.98, "r²SCAN": 2.3}, {"member": "3.7 Å into the In₀.₅Ga₀.₅As from interface 1, the (001) interface of In₀.₅Ga₀.₅As under In₀.₅Al₀.₅As (at As86, which was bonded to two Ga and two In)", "HSE06": 2.68, "HISS": 2.99, "r²SCAN": 2.31}, {"member": "0.7 Å into the In₀.₅Ga₀.₅As from interface 1, the (001) interface of In₀.₅Ga₀.₅As under In₀.₅Al₀.₅As (at As98, which was bonded to two In, one Al and one Ga)", "HSE06": 2.92, "HISS": 3.26, "r²SCAN": 2.58}], "agreement": {"margin": 0.05, "all methods": {"on_each_member's_sign": {"agree": 4, "disagree": 0}, "on_each_pair's_order": {"agree": 3, "disagree": 0, "too_close_to_tell": 3}}, "HISS against HSE06": {"on_each_member's_sign": {"agree": 4, "disagree": 0}, "on_each_pair's_order": {"agree": 3, "disagree": 0, "too_close_to_tell": 3}, "mean_difference": 0.318, "mean_absolute_difference_as_percent_of_the_mean_size": 11.6, "mean_absolute_difference_in_changes_between_members_as_percent_of_their_mean_size": 11.4}, "r²SCAN against HSE06": {"on_each_member's_sign": {"agree": 4, "disagree": 0}, "on_each_pair's_order": {"agree": 3, "disagree": 0, "too_close_to_tell": 3}, "mean_difference": -0.363, "mean_absolute_difference_as_percent_of_the_mean_size": 13.3, "mean_absolute_difference_in_changes_between_members_as_percent_of_their_mean_size": 11.4}}}, {"quantity": "the formation energy of charge −2, in eV, with atoms exchanged with their elements and the Fermi level at the valence edge of In₀.₅Ga₀.₅As", "methods_and_checks": ["Plane-wave PAW DFT, with waves that fade out about a cutoff of 510 eV and end at 561, the one k-point (¼, ¼, ¼) and 0.01 eV of Gaussian smearing. The meta-GGA r²SCAN and the screened hybrid HSE06 each relaxed all the atoms, at a fixed lattice. Each cell is a periodic stack of 200 to 350 atoms or so, and a charge's images are corrected for in a model of layered dielectrics. Each charge has the lowest form that a search found near that site with the charge kept at the defect. Where a level lies outside the stack's gap, one of its charges is only metastable, and may lie several eV over a form that gives its carrier to the bands. A layer's band edges are calculated apart, in the same functional on a k-mesh, and lined up by the potential at its inner atoms. They are the bulk material's, and lack a thin layer's confinement, though a monolayer's are those of the lone sheet. A crystal's have r²SCAN's shift from spin–orbit coupling, which nothing else has, and a glass's lie in the tails of its bands. Against 10 measured levels of dangling bonds at Si and SiC under SiO₂, HSE06 was 0.58 eV off on average (28% of the gap). That failed our check, as it did no better between like cases than predicting no change. On Si its +1/0 levels were on average 0.31 eV too low (28%), and its 0/−1 levels 0.13 eV too high (12%). On SiC those of a C adatom over a second-layer C, which may not be the measured centre, were 2.01 eV too high (62%). Against 46 measured levels of main-group defects in bulk crystals, placed in the middle of such stacks' channels, HSE06 gave a value for 43, and was 0.13 eV off on average (7% of the gap). That missed our marks, but beat predicting no change between like cases. Against 24 measured levels of transition metals placed likewise, HSE06 was 0.18 eV off on average (13% of the gap). That passed our check. Against 7 measured valence offsets of heterojunctions, HSE06 was 0.12 eV off on average (23% of their size). That missed our marks, but beat predicting no change between like cases. HSE06's isotropic hyperfine couplings were a median of 22% from 9 measured ones. That missed our marks, but beat predicting no change between like cases."], "members": [{"member": "9.5 Å into the In₀.₅Ga₀.₅As from interface 2, the (001) interface of In₀.₅Al₀.₅As under In₀.₅Ga₀.₅As (at As54, which was bonded to two Ga and two In)", "HSE06": 3.45, "HISS": 3.92, "r²SCAN": 2.88}, {"member": "6.6 Å into the In₀.₅Ga₀.₅As from interface 1, the (001) interface of In₀.₅Ga₀.₅As under In₀.₅Al₀.₅As (at As66, which was bonded to two Ga and two In)", "HSE06": 3.45, "HISS": 3.92, "r²SCAN": 2.89}, {"member": "3.7 Å into the In₀.₅Ga₀.₅As from interface 1, the (001) interface of In₀.₅Ga₀.₅As under In₀.₅Al₀.₅As (at As86, which was bonded to two Ga and two In)", "HSE06": 3.46, "HISS": 3.93, "r²SCAN": 2.9}, {"member": "0.7 Å into the In₀.₅Ga₀.₅As from interface 1, the (001) interface of In₀.₅Ga₀.₅As under In₀.₅Al₀.₅As (at As98, which was bonded to two In, one Al and one Ga)", "HSE06": 3.72, "HISS": 4.22, "r²SCAN": 3.17}], "agreement": {"margin": 0.05, "all methods": {"on_each_member's_sign": {"agree": 4, "disagree": 0}, "on_each_pair's_order": {"agree": 3, "disagree": 0, "too_close_to_tell": 3}}, "HISS against HSE06": {"on_each_member's_sign": {"agree": 4, "disagree": 0}, "on_each_pair's_order": {"agree": 3, "disagree": 0, "too_close_to_tell": 3}, "mean_difference": 0.477, "mean_absolute_difference_as_percent_of_the_mean_size": 13.6, "mean_absolute_difference_in_changes_between_members_as_percent_of_their_mean_size": 11.0}, "r²SCAN against HSE06": {"on_each_member's_sign": {"agree": 4, "disagree": 0}, "on_each_pair's_order": {"agree": 3, "disagree": 0, "too_close_to_tell": 3}, "mean_difference": -0.56, "mean_absolute_difference_as_percent_of_the_mean_size": 15.9, "mean_absolute_difference_in_changes_between_members_as_percent_of_their_mean_size": 7.3}}}]}